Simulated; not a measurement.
{"formula": "Ba2ZnGa3", "space_group": "Fmmm", "property": "plasma frequency and Fermi velocity", "method": {"name": "r²SCAN", "program": "The DFT code and BoltzTraP2 26.3.1", "known_error": "In our tests on 28 metals, its plasma frequencies missed the measured ones by 13% in the median and were mostly too high, most of all in the magnets Fe and FeSn, at 1.7 and 2.6 times the measured."}, "notes": ["The sums over the Fermi surface are at 300 K, without spin–orbit coupling. The plasma frequency is Drude's, unscreened. All electrons are taken to have one mean free path λ, which isn't calculated. Correlations that make electrons heavier are left out."], "caution": "Some of these results are doubtful; see the notes after them.", "structure": {"cell": {"a": 8.83, "b": 10.214, "c": 15.279}, "sites": [["Ba", "8f", 0.25, 0.25, 0.25], ["Ba", "8h", 0, 0.247, 0], ["Zn", "8i", 0, 0, 0.167], ["Ga", "8i", 0, 0, 0.3339], ["Ga", "16n", 0.2477, 0, 0.4172]], "relaxed_in": "r²SCAN", "starting_structure": "a calculated one from the Alexandria database"}, "values": {"plasma_frequency_eV": 2.99, "rms_fermi_velocity_1e5_m_per_s": 4.02, "resistivity_times_mean_free_path_1e-16_ohm_m2": 26.8, "lowest_plasma_frequency_eV": 1.32, "highest_plasma_frequency_eV": 3.59, "resistivity_times_mean_free_path_along_best_axis_1e-16_ohm_m2": 19.0, "resistivity_times_mean_free_path_along_worst_axis_1e-16_ohm_m2": 87.5}, "ground_state": {"method": "r²SCAN", "program": "dft", "energy_above_hull_meV_per_atom": 27, "magnetic_order": "none"}, "notes_on_the_results": {"notes": ["The plasma frequency is 3.59 eV along a, 3.49 along c and 1.32 along b, with a root mean square of 2.99. On their own k-mesh, these sums have 0.61 states per eV and atom at the Fermi level.", "The resistivity times λ is 19.0 × 10⁻¹⁶ Ω m² along a, 20.9 along c and 87.5 along b, with a harmonic mean of 26.8.", "A check of the slopes at some points suggests that the interpolation makes the plasma frequency about 3% too low."]}, "run_times": {"this_property": ["r²SCAN single point with band energies, 22 runs (12 atoms, 147 k-points): from 15 s (bands at 129 k-points) to 3.6 min (bands at 2,049 k-points) on 16 vCPUs, summing to 31 min.", "BoltzTraP2, band interpolation and Boltzmann transport, 5 runs (12 atoms, 9 bands): from 3 s (50 irreducible k-points) to 24 s (1,915 irreducible k-points) on 4 vCPUs (AMD EPYC), summing to 40 s.", "BoltzTraP2, band interpolation and Boltzmann transport, 2 runs (12 atoms, 9 bands): 93 s (5,449 irreducible k-points) and 19 min (16,399 irreducible k-points) on 32 vCPUs.", "Together these used 19 vCPU-hours."]}}